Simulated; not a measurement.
{"formula": "GdTa4O12", "space_group": "Pm", "property": "refractive index and optical absorption", "method": {"name": "r²SCAN by independent particles, moved to HSE06's gap, without excitons, local fields, phonons or spin–orbit coupling", "program": "dft", "known_error": "We have no test on magnets, and in our tests on 54 other crystals with direct gaps over 1.2 eV, it missed the refractive index measured below the gap by 3% on average."}, "notes": ["The onsets share the error of HSE06's gap. We have no test on such magnets, and in our tests on 44 magnetic insulators of 3d metals HSE06 missed the measured gap by 0.7 eV on average.", "Coordinates of k are in the reciprocal axes of the conventional cell.", "The remaining notes are on the crystal's structure and ground state.", "r²SCAN can choose the wrong magnetic order, or give one to a crystal that really has none."], "caution": "Some of these results are doubtful; see the notes after them.", "structure": {"cell": {"a": 5.4, "b": 7.863, "c": 5.457, "beta": 90.64}, "sites": [["Gd", "1a", 0, 0, 0], ["Ta", "2c", 0.0021, 0.2688, 0.5303], ["Ta", "2c", 0.5001, 0.2567, 0.0361], ["O", "1a", 0.5735, 0, 0.0622], ["O", "1a", 0.9477, 0, 0.5338], ["O", "1b", 0.0916, 0.5, 0.5447], ["O", "1b", 0.4495, 0.5, 0.0143], ["O", "2c", 0.2049, 0.2065, 0.2521], ["O", "2c", 0.2598, 0.1956, 0.7758], ["O", "2c", 0.7143, 0.2812, 0.3278], ["O", "2c", 0.7888, 0.2527, 0.8262]], "relaxed_in": "r²SCAN", "starting_structure": "a calculated one from the Materials Project"}, "values": {"refractive_index_at_long_wavelengths": 2.26, "electronic_permittivity": 5.12, "refractive_index_at_589_nm": 2.26, "refractive_index_at_589_nm_by_polarisation": {"nearly perpendicular to the ab plane": 1.87, "at 7° from a": 2.22, "along b": 2.63}, "birefringence_at_long_wavelengths": 0.145, "birefringence_at_589_nm": 0.758, "abbe_number": null, "onset_of_direct_absorption_at_1_per_μm_eV": 1.57, "onset_above_band_gap_eV": 0.07, "onset_of_direct_absorption_at_10_per_μm_eV": 1.6, "direct_absorption_at_589_nm_per_μm": 7.2, "efficiency_of_an_ideal_solar_cell_0.5_μm_thick_by_direct_absorption_percent": 29.4}, "ground_state": {"method": "r²SCAN", "program": "dft", "energy_above_hull_meV_per_atom": 98, "magnetic_order": "ferromagnetic", "kind_of_order_is_decided_in_this_method": false}, "notes_on_the_results": {"notes": ["Every transition is moved up by 1.15 eV, which makes the least direct gap 1.57 eV, as in HSE06. The band gap in HSE06 is 1.50 eV, and without phonons nothing is absorbed between the two.", "The transition across r²SCAN's least direct gap, at the zone-boundary point k = (0.5, 0, 0), is weak: its Kane energy 2|p|²/m is 0.14 eV, as a mean over polarisations. No transition at that point up to 3.0 eV higher has a mean Kane energy of 1 eV. But absorption is strong just above that gap, so the transition across the least direct gap doesn't describe the edge.", "The polarisations' onsets lie close together: their spread, from where one reaches 1 per μm to where all do, is 0.05 eV.", "Up to 9 eV, the mean ε₂, smoothed, has peaks of 2.5 at 1.7 eV, 2.2 at 2.4 eV and 6.7 at 7.4 eV.", "Light of 589 nm lies above the direct gap, so the index there is the real part of a complex one, which we haven't tested and which can change fast with the wavelength. The mean index doesn't rise from 656 nm to 486, where it is 2.19 and 1.97, so it has no Abbe number.", "Sunlight (AM1.5G) offers 28.9 mA/cm² above the band gap of 1.50 eV, of which a film 500 nm thick on a mirror, with no reflection at its front, absorbs 26.6 by direct transitions. With only the radiative loss of a perfect absorber with that gap, a film's efficiency would be 29.4%. That is as uncertain as the absorption near the edge.", "The shift exceeds the gap that it corrects, so the strength of the absorption near the edge is uncertain. Where that absorption is strong, the index is uncertain too, even at long wavelengths. In a magnet one shift for all transitions is crude, and those within an ion's own shell, which colour many such crystals, are missing. r²SCAN misplaces the f levels of Gd, so the transitions from or to them are unreliable.", "The remaining notes are on the crystal's structure and ground state.", "The crystal's relaxation began in space group Amm2 with 17 atoms in the primitive cell, and didn't keep that symmetry.", "The magnetic order is undecided, since the lowest states are too close to rank with confidence.", "The gap depends on the order: in r²SCAN and on the same k-points, another state, with opposed spins and no net moment, has a gap that is 0.07 eV wider.", "In r²SCAN, a gap as narrow as this crystal's is often half the real one, or less."]}, "run_times": {"this_property": ["HSE06 single point with band energies (17 atoms, 32 k-points, bands at 2 k-points, spin-polarised): 98 s on 16 vCPUs (AMD EPYC).", "r²SCAN single point with independent-particle optics, 2 runs (17 atoms, 168 k-points, spin-polarised): 2.3 min (1 k-point for the optics, 52 empty bands) and 11 min (83 empty bands) on 16 vCPUs (AMD EPYC).", "Together these used 3.9 vCPU-hours."]}}